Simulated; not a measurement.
{"formula": "ScRh4Al3", "space_group": "P4/mmm", "property": "relaxed structure and formation energy", "method": {"name": "r²SCAN", "program": "dft", "known_error": "On alloys and other crystals with few anions or none in our tests, it missed measured formation enthalpies by 0.05 eV per atom and volumes by 1.5% on average. Its competing phases and elements may have used any of our builds. Put on one zero, their energies agreed within 0.13 meV per atom in nine of ten, but about one magnetic run in fifty ended in another state."}, "notes": ["A learned potential took the relaxation's first steps, and DFT finished it. No distortion of lower symmetry was looked for, except any that an order of spins or orbitals brings, so the crystal may be unstable against one.", "The hull is built from a list of measured and predicted phases of these elements, in the same method. Most of those were relaxed by a learned potential and then loosely by DFT, which in a few left the potential's cell as it was.", "In our tests the cohesive energies of 22 transition metals missed by 0.4 eV per atom on average, and a compound carries its elements' errors in proportion.", "The states at the Fermi level are averaged over about 0.1 eV.", "A label such as Al1 counts that element's sites, in the structure's order.", "The formation energy is relative to hcp Sc (ferromagnetic in r²SCAN, unlike the real metal; the moments lower that metal by about 40 meV per Sc atom), fcc Rh and fcc Al.", "Our list of phases has no other structure of this formula, so none was compared."], "structure": {"cell": {"a": 4.274, "c": 6.122}, "sites": [["Sc", "1a", 0, 0, 0], ["Rh", "4i", 0, 0.5, 0.2607], ["Al", "1b", 0, 0, 0.5], ["Al", "1c", 0.5, 0.5, 0], ["Al", "1d", 0.5, 0.5, 0.5]], "relaxed_in": "r²SCAN", "before_relaxation": {"source": "a calculated one from the Alexandria database", "space_group": "P4/mmm", "cell": {"a": 4.289, "c": 6.226}, "sites": [["Sc", "1a", 0, 0, 0], ["Rh", "4i", 0, 0.5, 0.2616], ["Al", "1b", 0, 0, 0.5], ["Al", "1c", 0.5, 0.5, 0], ["Al", "1d", 0.5, 0.5, 0.5]]}}, "values": {"formation_energy_eV_per_atom": -1.163, "energy_above_hull_meV_per_atom": 0, "cohesive_energy_eV_per_atom": 5.73, "band_gap_eV": 0.0, "states_at_fermi_level_per_eV_per_atom": 0.23, "unenhanced_sommerfeld_coefficient_mJ_per_K2_per_mol_of_atoms": 0.54, "density_g_per_cm3": 7.98, "volume_Å3_per_atom": 13.98, "magnetic_order": "none", "dimensions_of_bonding": 3, "is_polar": false, "nearest_neighbours_Å": {"Rh–Al": 2.59, "Sc–Rh": 2.67}, "neighbours": {"Sc": "8 Rh at 2.67 Å and 6 Al (4 at 3.02 and 2 at 3.06 Å)", "Rh": "6 Al (4 at 2.59 and 2 at 2.67 Å), 2 Sc at 2.67 Å and 5 Rh (1 at 2.93 and 4 at 3.02 Å)", "Al1": "8 Rh at 2.59 Å, 4 Al at 3.02 Å and 2 Sc at 3.06 Å", "Al2": "8 Rh at 2.67 Å, 4 Sc at 3.02 Å and 2 Al at 3.06 Å", "Al3": "8 Rh at 2.59 Å and 6 Al (4 at 3.02 and 2 at 3.06 Å)"}, "lowest_mixture_of_other_formulas": [{"formula": "RhAl", "space_group": "Pm-3m", "share_of_atoms": 0.5, "formation_energy_eV_per_atom": -1.167, "structure_is_from": "the Materials Project"}, {"formula": "ScRh2Al", "space_group": "Fm-3m", "share_of_atoms": 0.5, "formation_energy_eV_per_atom": -1.161, "structure_is_from": "the Materials Project"}], "energy_above_that_mixture_meV_per_atom": 0}, "notes_on_the_results": {"notes": ["The relaxed crystal is itself among the listed phases, one from Alexandria.", "No lower state came from starting with parallel spins.", "Its electrons could fill whole bands, but these overlap the next by at least 0.78 eV."]}, "run_times": {"relaxation_and_ground_state": ["The learned potential PET-MAD, first guess at the structure, which DFT may not use (8 atoms): 14 s on 4 vCPUs (Intel Xeon).", "r²SCAN single point, 5 runs (8 atoms): from 7 s (96 k-points, spin-polarised) to 11 s (768 k-points) on 4 vCPUs (AMD EPYC), summing to 44 s.", "r²SCAN relaxation (8 atoms, 360 k-points, 5 steps): 12 s on 4 vCPUs (AMD EPYC).", "r²SCAN single point with band energies (8 atoms, 392 k-points, bands at 193 k-points): 14 s on 4 vCPUs (AMD EPYC).", "Together these used 5.6 vCPU-minutes."]}}